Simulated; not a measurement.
{"formula": "CsPb2MnCl8", "space_group": "P-1", "property": "orbital make-up of the electronic states", "method": {"name": "r²SCAN+U+rVV10 (U = 1.7 eV on Mn), with Löwdin's projections of the states", "program": "our DFT code", "known_error": "In our tests on eleven compounds of Cr to Ni, VASP's U, which acts on other orbitals than our DFT code's, gave the d states 1 to 9 points more of the valence edge, in one made the lowest empty state another band's, and moved the d states' centre up by up to 0.4 eV and the anion's p down by up to 0.6 in the five where those were compared, while another choice of orbitals often changes a share by 10 to 60% of itself."}, "notes": ["Our DFT code projects the states on free atoms' orbitals, made orthogonal by Löwdin's method, and our own script averages over energy, so counts and shares are approximate.", "A shell's centre is the mean energy of the middle 80% of its filled states, over all its element's atoms, and its marks are the means around their 10% and 90% points. Its count includes its share of the bonds, so a formally empty shell has one too.", "Energies are from the valence-band top, and states are counted down to −12 eV, or −17 for Cs 5p, Pb 6s, Pb 6p and Cl 3p. A shell may have gaps between its marks, so its centre is a mean and needn't be a level. Weight in a distant band can pull a mark far out, and the centre too.", "The U lowers the filled states of the shell that it acts on and raises the empty ones, so these figures depend on its size.", "The shares of the highest filled and the lowest empty state are means over any states that are degenerate with them. Those within 0.3 eV can differ, since a flatter band nearby can outweigh that state.", "The rest of the states lies in shells that aren't named, such as most elements' outer s, or in no orbital, as between the atoms. Most metals' empty p shells aren't projected on, so their neighbours' counts and shares take in part of that weight.", "The empty d shell of Cs isn't projected on, so the other atoms' shares take in part of that weight.", "These states are calculated without spin–orbit coupling, which would split Cs 5p and Pb 6p.", "The remaining notes are on the crystal's structure and ground state.", "In our tests on five chlorides and bromides, the gap in r²SCAN with a U was up to 1.5 eV too narrow.", "r²SCAN+U+rVV10 can choose the wrong magnetic order, or give one to a crystal that really has none."], "caution": "The crystal's structure or ground state is in some doubt; see the notes after the results.", "structure": {"cell": {"a": 6.544, "b": 6.564, "c": 8.525, "alpha": 110.08, "beta": 89.42, "gamma": 91.87}, "sites": [["Cs", "1a", 0, 0, 0], ["Pb", "2i", 0.4567, 0.4471, 0.7397], ["Mn", "1g", 0, 0.5, 0.5], ["Cl", "2i", 0.0379, 0.4129, 0.7765], ["Cl", "2i", 0.2439, 0.2487, 0.3791], ["Cl", "2i", 0.2507, 0.7695, 0.5997], ["Cl", "2i", 0.4858, 0.7779, 0.041]], "relaxed_in": "r²SCAN+U+rVV10 (U = 1.7 eV on Mn)", "starting_structure": "a calculated one from the Alexandria database"}, "values": {"filled_shells": {"Cs 5p": {"electrons_per_atom": 6.0, "centre_eV": -6.16, "lower_mark_eV": -6.2, "upper_mark_eV": -5.7}, "Pb 6s": {"electrons_per_atom": 2.0, "centre_eV": -5.95, "lower_mark_eV": -7.5, "upper_mark_eV": -0.6}, "Pb 6p": {"electrons_per_atom": 1.2, "centre_eV": null, "lower_mark_eV": null, "upper_mark_eV": -1.3}, "Mn 3d": {"electrons_per_atom": 5.1, "centre_eV": -3.67, "lower_mark_eV": -4.6, "upper_mark_eV": -1.4}, "Cl 3p": {"electrons_per_atom": 5.5, "centre_eV": -1.83, "lower_mark_eV": -3.7, "upper_mark_eV": -0.7}}, "shares_within_0.3_eV_of_the_valence_band_top_percent": {"Cl 3p": 77, "Mn 3d": 14, "Pb 6s": 6, "Pb 6p": 1, "the rest": 1}, "shares_within_0.3_eV_of_the_conduction_band_bottom_percent": {"Cl 3p": 58, "Mn 3d": 39, "Pb 6p": 1, "the rest": 3}, "shares_of_the_highest_filled_state_percent": {"Cl 3p": 77, "Mn 3d": 20, "Pb 6s": 1, "the rest": 1}, "shares_of_the_lowest_empty_state_percent": {"Cl 3p": 56, "Mn 3d": 39, "Pb 6p": 2, "the rest": 3}}, "ground_state": {"method": "r²SCAN+U+rVV10", "program": "our DFT code", "energy_above_hull_meV_per_atom": 40, "magnetic_order": "antiferromagnetic"}, "notes_on_the_results": {"notes": ["Part of Pb 6p lies far down, among the s bands, which pull its lower mark down to −14.2 eV, and can pull its centre too, which comes out at −4.24 eV, so neither is given as a value.", "The highest energy at which Cs 5p holds most of the states is −6.06 eV, and the next band begins 1.35 eV above that.", "The remaining notes are on the crystal's structure and ground state.", "The electrons with a U may settle in several states, and this is the lowest that a search found in this cell."]}, "run_times": {"this_property": ["Our DFT code, r²SCAN+U+rVV10 single point with density of states (24 atoms, 3×3×3 k-mesh, 7×7×7 k-mesh for the density of states, spin-polarised): 6.3 min on 16 vCPUs (Intel Xeon)."]}}